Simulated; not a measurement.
{"formula": "Cu2CdSiTeS3", "space_group": "Cm", "property": "Raman spectrum", "method": {"name": "harmonic modes at Γ, from force constants, Born charges and Raman tensors by perturbation theory in r²SCAN, with Placzek's formula for a powder's areas at 532 nm and 300 K, off resonance", "program": "The DFT code, with our own scripts for the modes, their symmetries and their areas", "known_error": "In our tests on 40 insulators, half of 110 measured Raman lines were met within 1.4%, and nine in ten within 7%; the line of largest area was the one that is measured strongest in 8 of 10 crystals (whose spectra we took from memory), and no efficiency was set against a measured one."}, "notes": ["Strongest means of largest area. Widths aren't calculated, and a narrow line may stand taller.", "Only a few kinds of bond are examined in naming a mode's motion, so it may also stretch others.", "The values leave out spin–orbit coupling.", "The remaining notes are on the crystal's structure and ground state.", "r²SCAN puts Cu's and Ag's filled d levels too high, so such a compound's gap is typically 0.6 to 1.1 eV too narrow, and can close."], "caution": "Some of these results are doubtful; see the notes after them.", "values": {"lines_allowed_by_symmetry": 21, "strongest_line_cm-1": 322, "strongest_line_percent_of_area": 32, "strongest_line_efficiency_1e-9_per_cm_per_sr": 3200, "total_efficiency_1e-9_per_cm_per_sr": 9900, "lines": [{"frequency_cm-1": 54, "symmetry": "A′", "area_percent_of_strongest": 2, "kinetic_energy_and_motion": "Cu 43%, Cd 30%"}, {"frequency_cm-1": 55, "symmetry": "A″", "area_percent_of_strongest": 2, "kinetic_energy_and_motion": "Cd 54%, Cu 22%"}, {"frequency_cm-1": 76, "symmetry": "A″", "area_percent_of_strongest": 3, "kinetic_energy_and_motion": "Cu 86%"}, {"frequency_cm-1": 80, "symmetry": "A′", "area_percent_of_strongest": 8, "kinetic_energy_and_motion": "Cd 65%"}, {"frequency_cm-1": 102, "symmetry": "A′", "area_percent_of_strongest": 2, "kinetic_energy_and_motion": "Cu 69%, Te 19%"}, {"frequency_cm-1": 107, "symmetry": "A″", "area_percent_of_strongest": "<1", "kinetic_energy_and_motion": "Cu 88%"}, {"frequency_cm-1": 138, "symmetry": "A′", "area_percent_of_strongest": "<1", "kinetic_energy_and_motion": "Cu 71%, Te 20%"}, {"frequency_cm-1": 155, "symmetry": "A′", "area_percent_of_strongest": 8, "kinetic_energy_and_motion": "Cd 40%, Te 38%"}, {"frequency_cm-1": 159, "symmetry": "A″", "area_percent_of_strongest": 8, "kinetic_energy_and_motion": "Cu 51%, Te 32%"}, {"frequency_cm-1": 185, "symmetry": "A″", "area_percent_of_strongest": 9, "kinetic_energy_and_motion": "S 37%, Te 23%, Si 18%"}, {"frequency_cm-1": 187, "symmetry": "A′", "area_percent_of_strongest": 9, "kinetic_energy_and_motion": "S 35%, Cu 25%, Te 23%"}, {"frequency_cm-1": 245, "symmetry": "A′", "area_percent_of_strongest": 56, "kinetic_energy_and_motion": "S 73%"}, {"frequency_cm-1": 248, "symmetry": "A″", "area_percent_of_strongest": 8, "kinetic_energy_and_motion": "S 87%"}, {"frequency_cm-1": 257, "symmetry": "A″", "area_percent_of_strongest": 17, "kinetic_energy_and_motion": "S 93%"}, {"frequency_cm-1": 275, "symmetry": "A′", "area_percent_of_strongest": 6, "kinetic_energy_and_motion": "S 83%"}, {"frequency_cm-1": 280, "symmetry": "A′", "area_percent_of_strongest": 34, "kinetic_energy_and_motion": "S 89%"}, {"frequency_cm-1": 281, "symmetry": "A″", "area_percent_of_strongest": 30, "kinetic_energy_and_motion": "S 90%"}, {"frequency_cm-1": 322, "symmetry": "A′", "area_percent_of_strongest": 100, "kinetic_energy_and_motion": "S 72%, Si 22%"}, {"frequency_cm-1": 417, "symmetry": "A′", "area_percent_of_strongest": 5, "kinetic_energy_and_motion": "Si 60%, S 38%; stretches Si–S"}, {"frequency_cm-1": 454, "symmetry": "A″", "area_percent_of_strongest": 2, "kinetic_energy_and_motion": "Si 60%, S 40%; stretches Si–S"}, {"frequency_cm-1": 482, "symmetry": "A′", "area_percent_of_strongest": "<1", "kinetic_energy_and_motion": "Si 62%, S 37%; stretches Si–S"}], "optical_modes_by_where_symmetry_allows_them": {"Raman and infrared": "12A′ + 9A″"}, "mean_electronic_permittivity": 7.74}, "structure": {"cell": {"a": 7.997, "b": 7.938, "c": 6.551, "beta": 125.76}, "sites": [["Cu", "4b", 0, 0.2243, 0], ["Cd", "2a", 0.4897, 0, 0.4568], ["Si", "2a", 0.9613, 0, 0.4619], ["Te", "2a", 0.3454, 0, 0.7517], ["S", "2a", 0.8821, 0, 0.7249], ["S", "4b", 0.3495, 0.2834, 0.2149]], "relaxed_in": "r²SCAN", "starting_structure": "a calculated one from the Open Quantum Materials Database"}, "ground_state": {"method": "r²SCAN", "program": "dft", "energy_above_hull_meV_per_atom": 58, "magnetic_order": "none"}, "notes_on_the_results": {"notes": ["In the vibration at 322 cm⁻¹, with the largest move of an atom taken as 0.1 Å, the first-order changes of length include +0.04 to +0.06 Å for Si–S (2.16 Å long), −0.06 to −0.01 Å for Cu–S (2.31 to 2.33 Å long, and changing most at 2.31), +0.12 Å for Si–Te (2.49 Å long) and −0.07 to +0.05 Å for Cd–S (2.55 to 2.60 Å long, and changing most at 2.60).", "For the three strongest lines, the sites with at least 15% of the kinetic energy are: S2 (52%), Si (22%) and S1 (20%) in the A′ line at 322 cm⁻¹; S2 (71%) in the A′ line at 245 cm⁻¹; S2 (74%) and S1 (16%) in the A′ line at 280 cm⁻¹. An element's sites are numbered in the structure's order.", "With a least direct gap of only 1.08 eV in r²SCAN, the Raman strengths are rough, and in our test a gap of 1.2 eV gave ZnO the wrong strongest line. They grow fast as a gap narrows, so any error in the gap shows in them, and a laser of 2.33 eV that is near the real gap, or above it, gives other strengths, by resonance.", "Polar modes are given at their transverse frequencies, with only the Raman area that is scattered within about 15 cm⁻¹ of those. Their longitudinal and oblique waves scatter at other frequencies, up to 505 cm⁻¹, and are left out of the lines, the total and the shares.", "A separate calculation of its harmonic spectrum, by frozen waves, found no imaginary mode at its own wavevectors."]}, "run_times": {"this_property": ["r²SCAN DFPT Γ-point phonons, permittivity and Born charges with their ground state (8 atoms, 128 k-points, 432-point k-mesh for the density and further k-points of its own for the field's response): 1.8 min on 16 vCPUs (AMD EPYC).", "r²SCAN DFPT Raman tensors and χ⁽²⁾ with their ground state (8 atoms, 4×4×4 k-mesh, 800-point k-mesh for the density and further k-points of its own for the field's response): 8.5 min on 16 vCPUs (AMD EPYC).", "Together these used 2.7 vCPU-hours."]}}